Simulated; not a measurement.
{"formula": "Sr3Au2Ge4", "space_group": "C2/m", "property": "electric field gradients and quadrupole couplings", "method": {"name": "r²SCAN", "program": "dft", "known_error": "These runs use's own PAW data, which differ from the ground state's."}, "notes": ["The gradients are for atoms at rest. Vzz is the tensor's principal value of largest size. A coupling is the size of eQVzz/h, for the isotope's tabulated quadrupole moment Q (Stone, IAEA, INDC(NDS)-0833, 2021). A site's number counts its element's sites in the structure's order.", "Spin–orbit coupling is left out, which can move the gradients at and beside Au. In our tests it moved some heavy elements' by next to nothing, and Bi's in Bi₂Se₃ by over half."], "caution": "Some of these results are doubtful; see the notes after them.", "values": {"sites": {"Sr1": {"Vzz_1e21_V_per_m2": 1.63, "asymmetry": 0.49, "isotope": "87Sr", "quadrupole_coupling_size_MHz": 12.0, "highest_NQR_line_MHz": 1.97}, "Sr2": {"Vzz_1e21_V_per_m2": -1.32, "asymmetry": 0.11, "isotope": "87Sr", "quadrupole_coupling_size_MHz": 9.74, "highest_NQR_line_MHz": 1.62}, "Au": {"Vzz_1e21_V_per_m2": 30.6, "asymmetry": 0.01, "Vzz_axis": "at 90° to its shortest bond (to Ge)", "isotope": "197Au", "quadrupole_coupling_size_MHz": 404, "highest_NQR_line_MHz": 202}, "Ge1": {"Vzz_1e21_V_per_m2": 3.24, "asymmetry": 0.46, "isotope": "73Ge", "quadrupole_coupling_size_MHz": 15.4, "highest_NQR_line_MHz": 2.52}, "Ge2": {"Vzz_1e21_V_per_m2": 8.83, "asymmetry": 0.6, "isotope": "73Ge", "quadrupole_coupling_size_MHz": 41.8, "highest_NQR_line_MHz": 6.77}}}, "structure": {"cell": {"a": 11.945, "b": 4.362, "c": 8.85, "beta": 98.05}, "sites": [["Sr", "2a", 0, 0, 0], ["Sr", "4i", 0.3331, 0, 0.3329], ["Au", "4i", 0.3915, 0, 0.7193], ["Ge", "4i", 0.0536, 0, 0.3908], ["Ge", "4i", 0.279, 0, 0.9404]], "relaxed_in": "r²SCAN", "starting_structure": "a calculated one from the Alexandria database"}, "ground_state": {"method": "r²SCAN", "program": "dft", "energy_above_hull_meV_per_atom": 5, "magnetic_order": "none"}, "notes_on_the_results": {"notes": ["By Löwdin's projections in the DFT code, Au's d orbitals hold 9.59 electrons, and dxy + dx²−y² − (dxz + dyz)/2 − dz² is −0.06, with z along the axis of Vzz. These counts move charge from anions to cations, so they compare only between sites with like neighbours, and to about 0.03 electron. A positive imbalance makes Vzz more positive, but uneven p orbitals, which aren't counted, often outweigh it.", "The gradient at Au is less sure than the known error says. Those of linear gold(I) were 11 to 38% too small, and those of square-planar gold(III) up to 1.9 mm/s off, most of all where the measured one is near zero.", "At Sr1, Sr2, Ge1 and Ge2, a coarser mesh of k-points may change the gradient by up to a quarter, or by 0.04 × 10²¹ V/m² where it is small."]}, "run_times": {"this_property": ["r²SCAN single point with electric field gradients (9 atoms, 1,920 k-points): 39 s on 16 vCPUs (Intel Xeon).", "r²SCAN single point with electric field gradients on a coarser k-mesh as a check (9 atoms, 810 k-points): 3.1 min on 4 vCPUs (Intel Xeon).", "r²SCAN single point (9 atoms, 432 k-points): 17 s on 16 vCPUs (AMD EPYC).", "Together these used 27 vCPU-minutes."]}}